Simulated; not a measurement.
{"formula": "MgRh2CuB", "space_group": "P4/mmm", "property": "electric field gradients and quadrupole couplings", "method": {"name": "r²SCAN", "program": "dft", "known_error": "In our tests on 74 crystals, 83 quadrupole couplings of various elements lay typically 10% from the measured ones, and within 25% four times in five, though small ones can be far off."}, "notes": ["The gradients are for atoms at rest. Vzz is the tensor's principal value of largest size. A coupling is the size of eQVzz/h, for the isotope's tabulated quadrupole moment Q (Stone, IAEA, INDC(NDS)-0833, 2021)."], "caution": "Some of these results are doubtful; see the notes after them.", "structure": {"cell": {"a": 4.084, "c": 3.897}, "sites": [["Mg", "1a", 0, 0, 0], ["Rh", "2e", 0, 0.5, 0.5], ["Cu", "1c", 0.5, 0.5, 0], ["B", "1d", 0.5, 0.5, 0.5]], "relaxed_in": "r²SCAN", "starting_structure": "a calculated one from the Alexandria database"}, "values": {"sites": {"Mg": {"Vzz_1e21_V_per_m2": -0.88, "asymmetry": 0.0, "isotope": "25Mg", "quadrupole_coupling_size_MHz": 4.22, "highest_NQR_line_MHz": 1.27}, "Rh": {"Vzz_1e21_V_per_m2": 7.35, "asymmetry": 0.21}, "Cu": {"Vzz_1e21_V_per_m2": -0.51, "asymmetry": 0.0, "Vzz_axis": "along c (towards a neighbouring B)", "isotope": "63Cu", "quadrupole_coupling_size_MHz": 2.7, "highest_NQR_line_MHz": 1.35}, "B": {"Vzz_1e21_V_per_m2": 0.62, "asymmetry": 0.0, "isotope": "11B", "quadrupole_coupling_size_MHz": 0.612, "highest_NQR_line_MHz": 0.306}}}, "ground_state": {"method": "r²SCAN", "program": "dft", "energy_above_hull_meV_per_atom": 93, "magnetic_order": "none"}, "notes_on_the_results": {"notes": ["By Löwdin's projections, Cu's d orbitals hold 9.67 electrons, and dxy + dx²−y² − (dxz + dyz)/2 − dz² is +0.18, with z along the axis of Vzz. These counts move charge from anions to cations, so they compare only between sites with like neighbours, and to about 0.03 electron. A positive imbalance makes Vzz more positive, but uneven p orbitals, which aren't counted, often outweigh it.", "At Mg, Rh and B, a coarser mesh of k-points may change the gradient by up to a quarter, or by 0.04 × 10²¹ V/m² where it is small."]}, "run_times": {"this_property": ["r²SCAN single point with electric field gradients, 2 runs (5 atoms): 19 s (2,662 k-points) and 27 s (5,880 k-points) on 4 vCPUs.", "r²SCAN single point (5 atoms, 1,296 k-points): 18 s on 4 vCPUs (Intel Xeon).", "Together these used 4.3 vCPU-minutes."]}}